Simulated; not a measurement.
{"material": "amorphous Hf₀.₆Mg₀.₄O₁.₆ on monolayer MoTe₂", "family": "amorphous insulators on monolayer channels", "design": {"channel": "MoTe2", "host": "Hf", "guest": "Mg", "share": 0.4, "nitrogen": 0}, "what": "one periodic stack of amorphous Hf₀.₆Mg₀.₄O₁.₆ and monolayer MoTe₂, with two interfaces", "formula": "Hf34Mg23Mo12H8O95Te24", "method": "A stack is periodic, with one perfect trigonal prismatic sheet of 12 formula units between the two faces of a film of the insulator. The film was melted and quenched alone by the learned potential PET-MAD, with every mass set to 25 u, and four hydrogens on each face, which extra anions balance (two H₂O in an oxide). Restraints kept it within 21 Å, the anions apart, and each hydrogen on an anion near its face. That potential, with D3's dispersion, laid the sheet on the film and set the stack's height. Then r²SCAN+rVV10 relaxed its atoms for up to about eight steps at Γ, and r²SCAN at one other k-point lined up the sheet and the film's middle by the potentials at their atoms. The insulator's edges are medians over 6 cells of the glass alone, which PET-MAD quenched and r²SCAN relaxed. They are from PBE0 with 1/ε∞ of exact exchange, in one snapshot of PET-MAD's zero-point and 300 K vibrations. The sheet is cut from the 2H crystal, as r²SCAN+rVV10 relaxes that. Its edges are the free sheet's in HSE06, each moved as spin–orbit coupling moves r²SCAN's. The code is our DFT code, but for the crystal, the spin–orbit shifts and the glass's ε∞, which are VASP's.", "check_against_measurements": {"summary": "This method failed its check, against 20 barriers for holes by photoemission on MoS₂ and WS₂ of one or more layers. A change of insulator was 1.31 eV off (root mean square), where 0.5 was allowed and predicting no change gives 1.28. The values were 1.0 eV off, and the worst, one each of TiO₂ and ZnO, 2.5 eV. Three changes of channel on silica were 0.95 eV off, against 0.57. Six conduction edges by internal photoemission were from 0.4 eV too low to 1.4 eV too high. These figures are from before hydrogen was tethered to the anions in the melt. The channel's gap, which the barrier for electrons subtracts, is unchecked, as are the density, the permittivity and the bonds.", "properties": {}}, "caveats": ["The barriers rest on the dipoles of the film's faces, which the potential and the assumed amount of hydrogen set, and the standard errors leave that out. The potential feels no long-range field, and nothing keeps a film unpolarised. So a stack's barriers are for the film's middle, between faces whose own can differ by 2 eV. An insulator that is grown on a sheet may meet it quite differently, and its screening of the sheet's gap isn't included.", "A stack has a gap if r²SCAN gives it over 0.3 eV at its one k-point. The others are averaged in, and the mean is unsound if they are the majority.", "By our own rule, a cell is partly crystallised if its cations' strongest Bragg peak is over half a perfect crystal's. Glassy ones have 0.15 to 0.4 of it, and some lie between.", "The hybrid's gaps of these glasses can miss those of real films by about 2 eV either way. Silica's is 9.9 eV against a measured 8.9 (Afanas'ev and Stesmans, 2000).", "The quick quench leaves defects in some films, such as molecules of water, or silicon with under four anions."], "this_stack": {"electron_barrier_ev": 2.496, "hole_barrier_ev": 2.367, "r2scan_gap_at_one_k_point_ev": 1.504}, "mean_of_all_stacks": {"electron_barrier_ev": 2.439, "hole_barrier_ev": 2.426, "percent_with_a_gap": 100.0}, "partly_crystallised": false, "strongest_bragg_peak_of_the_cations": 0.313, "closest_pair_across_without_hydrogen": {"atoms": "Te–Mg", "angstrom": 2.97}, "hydrogens_on_no_anion": 0, "quench_ps": 14.1, "structure_from_learned_potential": {"lattice_angstrom": [[12.271, 0.0, 0.0], [-6.135, 10.627, 0.0], [0.0, 0.0, 23.951]], "sites_fractional": [["Mo", 0.1169, 0.6295, 0.0705], ["Te", 0.7846, 0.2964, 0.9957], ["Te", 0.7821, 0.2969, 0.1466], ["Mo", 0.2845, 0.9645, 0.0696], ["Te", 0.9509, 0.6307, 0.9956], ["Te", 0.9511, 0.6296, 0.145], ["Mo", 0.1188, 0.1314, 0.0707], ["Te", 0.7865, 0.7989, 0.9961], ["Te", 0.7858, 0.7956, 0.1463], ["Mo", 0.2851, 0.4637, 0.0709], ["Te", 0.9499, 0.1298, 0.9969], ["Te", 0.9526, 0.1302, 0.1468], ["Mo", 0.4525, 0.7983, 0.0708], ["Te", 0.1125, 0.4585, 0.9979], ["Te", 0.1182, 0.4636, 0.1459], ["Mo", 0.449, 0.2961, 0.0683], ["Te", 0.1184, 0.9648, 0.995], ["Te", 0.1191, 0.9645, 0.1457], ["Mo", 0.6199, 0.6309, 0.0705], ["Te", 0.2833, 0.2977, 0.9943], ["Te", 0.2857, 0.2978, 0.1452], ["Mo", 0.7841, 0.9635, 0.0719], ["Te", 0.4551, 0.6318, 0.9971], ["Te", 0.4523, 0.6311, 0.1457], ["Mo", 0.6177, 0.1304, 0.0705], ["Te", 0.2845, 0.796, 0.9958], ["Te", 0.2838, 0.7975, 0.1441], ["Mo", 0.7841, 0.4633, 0.0704], ["Te", 0.4518, 0.1295, 0.9941], ["Te", 0.4504, 0.1315, 0.1443], ["Mo", 0.9529, 0.7981, 0.0706], ["Te", 0.619, 0.4643, 0.9945], ["Te", 0.6133, 0.4602, 0.143], ["Mo", 0.9483, 0.2948, 0.0725], ["Te", 0.6188, 0.9638, 0.9959], ["Te", 0.617, 0.9642, 0.1465], ["O", 0.3791, 0.6992, 0.6563], ["O", 0.7386, 0.7754, 0.3994], ["O", 0.3717, 0.7134, 0.3675], ["O", 0.1417, 0.3456, 0.6114], ["Mg", 0.6967, 0.1496, 0.7211], ["O", 0.4053, 0.8984, 0.858], ["O", 0.2596, 0.326, 0.8101], ["Hf", 0.1623, 0.873, 0.4312], ["O", 0.2779, 0.8978, 0.3611], ["Mg", 0.5495, 0.3163, 0.8198], ["Hf", 0.5197, 0.885, 0.6867], ["O", 0.8453, 0.9592, 0.4957], ["O", 0.7153, 0.0258, 0.6726], ["O", 0.5495, 0.8786, 0.5948], ["Hf", 0.4777, 0.3999, 0.3825], ["O", 0.3054, 0.5072, 0.7434], ["Hf", 0.6878, 0.4389, 0.5048], ["O", 0.3763, 0.4921, 0.359], ["O", 0.1765, 0.9689, 0.6221], ["O", 0.0742, 0.7171, 0.2907], ["O", 0.6267, 0.5068, 0.4377], ["O", 0.4874, 0.6713, 0.4451], ["Hf", 0.7865, 0.9326, 0.3133], ["O", 0.3392, 0.7073, 0.537], ["Hf", 0.1352, 0.3364, 0.7477], ["O", 0.533, 0.5828, 0.6388], ["O", 0.2952, 0.2252, 0.3659], ["Hf", 0.3294, 0.6864, 0.454], ["O", 0.092, 0.4595, 0.7042], ["O", 0.3617, 0.4991, 0.5436], ["O", 0.8654, 0.7234, 0.3173], ["O", 0.4223, 0.8866, 0.4462], ["Hf", 0.2456, 0.6285, 0.7152], ["Hf", 0.4696, 0.9182, 0.3556], ["O", 0.9764, 0.7308, 0.5991], ["O", 0.8239, 0.4833, 0.3671], ["O", 0.7739, 0.0683, 0.2764], ["O", 0.1116, 0.2335, 0.4083], ["O", 0.1221, 0.0545, 0.8034], ["O", 0.5992, 0.1407, 0.6412], ["Hf", 0.4327, 0.1312, 0.6357], ["O", 0.407, 0.1471, 0.8199], ["Mg", 0.989, 0.8881, 0.6259], ["Hf", 0.1912, 0.4073, 0.3654], ["Mg", 0.07, 0.6834, 0.8101], ["Mg", 0.7083, 0.6439, 0.2741], ["O", 0.1512, 0.6938, 0.4176], ["Mg", 0.6653, 0.8939, 0.516], ["O", 0.9038, 0.0328, 0.3803], ["Mg", 0.9644, 0.4853, 0.4081], ["Mg", 0.1082, 0.4805, 0.8582], ["O", 0.6163, 0.8921, 0.3596], ["O", 0.1419, 0.6998, 0.6765], ["Mg", 0.2283, 0.0056, 0.5455], ["O", 0.8046, 0.8334, 0.6416], ["Mg", 0.7249, 0.3262, 0.6346], ["O", 0.2659, 0.5912, 0.8952], ["O", 0.0193, 0.3491, 0.8049], ["O", 0.1645, 0.8298, 0.5123], ["Hf", 0.3649, 0.1035, 0.346], ["O", 0.0766, 0.9625, 0.3849], ["O", 0.9002, 0.5011, 0.4864], ["O", 0.2029, 0.4901, 0.4494], ["O", 0.0975, 0.0132, 0.4918], ["O", 0.1956, 0.2232, 0.7078], ["O", 0.6011, 0.5828, 0.7535], ["O", 0.2127, 0.0497, 0.2945], ["O", 0.8172, 0.3229, 0.7046], ["Hf", 0.4364, 0.4916, 0.8021], ["O", 0.8601, 0.2961, 0.4276], ["O", 0.8215, 0.7416, 0.7909], ["Hf", 0.198, 0.6979, 0.3334], ["Mg", 0.001, 0.0932, 0.5326], ["O", 0.8888, 0.9469, 0.7397], ["O", 0.6034, 0.2702, 0.4602], ["O", 0.5442, 0.4598, 0.8532], ["Mg", 0.3878, 0.3462, 0.5456], ["O", 0.9092, 0.4789, 0.6281], ["Mg", 0.8959, 0.5838, 0.2988], ["O", 0.9754, 0.2179, 0.6971], ["Hf", 0.9871, 0.3591, 0.6376], ["Mg", 0.3796, 0.8686, 0.5716], ["Mg", 0.7131, 0.669, 0.5921], ["Mg", 0.0361, 0.8622, 0.2997], ["Mg", 0.6853, 0.2957, 0.385], ["O", 0.5248, 0.2836, 0.346], ["O", 0.7514, 0.5162, 0.2491], ["O", 0.1051, 0.5063, 0.3448], ["O", 0.7504, 0.2026, 0.8022], ["O", 0.5328, 0.0218, 0.7434], ["Hf", 0.3895, 0.9867, 0.792], ["Hf", 0.2817, 0.1861, 0.7695], ["O", 0.4552, 0.3514, 0.7503], ["Mg", 0.7684, 0.6193, 0.3849], ["Mg", 0.6743, 0.0732, 0.5934], ["O", 0.7947, 0.6307, 0.5279], ["Hf", 0.4549, 0.6639, 0.5884], ["O", 0.1944, 0.2423, 0.5244], ["O", 0.753, 0.595, 0.672], ["O", 0.1975, 0.872, 0.7738], ["Hf", 0.003, 0.8835, 0.7815], ["O", 0.4677, 0.0494, 0.2919], ["O", 0.3714, 0.9232, 0.6487], ["O", 0.8478, 0.2182, 0.5936], ["O", 0.9846, 0.2357, 0.5018], ["O", 0.3157, 0.0664, 0.4372], ["Hf", 0.7344, 0.758, 0.7199], ["O", 0.0058, 0.0588, 0.6121], ["Hf", 0.9732, 0.6767, 0.5203], ["Hf", 0.5639, 0.4672, 0.685], ["O", 0.4114, 0.0418, 0.5482], ["O", 0.5997, 0.5604, 0.3393], ["O", 0.3801, 0.796, 0.753], ["Hf", 0.207, 0.8867, 0.6856], ["Hf", 0.8823, 0.0394, 0.6735], ["Mg", 0.1818, 0.2037, 0.6264], ["Hf", 0.5462, 0.6928, 0.3628], ["O", 0.39, 0.3414, 0.4601], ["Hf", 0.5189, 0.0814, 0.475], ["O", 0.0361, 0.4414, 0.5532], ["Mg", 0.5399, 0.5714, 0.4923], ["O", 0.9488, 0.5784, 0.7521], ["O", 0.6134, 0.7217, 0.5429], ["O", 0.0175, 0.789, 0.8525], ["Hf", 0.3696, 0.7299, 0.8339], ["O", 0.4779, 0.6577, 0.835], ["O", 0.1916, 0.6261, 0.8021], ["Hf", 0.8698, 0.3938, 0.7814], ["O", 0.3367, 0.2048, 0.5953], ["O", 0.9621, 0.7606, 0.4461], ["Hf", 0.8702, 0.318, 0.5159], ["O", 0.5671, 0.4583, 0.5498], ["Mg", 0.7125, 0.5692, 0.8153], ["Hf", 0.1647, 0.3927, 0.5281], ["Hf", 0.9404, 0.624, 0.6717], ["O", 0.0122, 0.825, 0.7028], ["O", 0.1281, 0.283, 0.3024], ["Hf", 0.9043, 0.8957, 0.4337], ["O", 0.651, 0.7646, 0.2853], ["Hf", 0.1008, 0.1178, 0.3278], ["O", 0.7259, 0.4169, 0.8049], ["O", 0.3578, 0.7967, 0.2811], ["O", 0.725, 0.327, 0.553], ["O", 0.9719, 0.5191, 0.8593], ["O", 0.5432, 0.0923, 0.3885], ["Mg", 0.9245, 0.1769, 0.4257], ["O", 0.6073, 0.8057, 0.7233], ["O", 0.5624, 0.3194, 0.6535], ["O", 0.6563, 0.0601, 0.5085], ["Hf", 0.2261, 0.1784, 0.449], ["O", 0.3356, 0.0791, 0.7127], ["O", 0.9609, 0.9799, 0.2817], ["H", 0.4371, 0.0235, 0.2545], ["H", 0.8423, 0.1361, 0.2566], ["H", 0.6864, 0.428, 0.2547], ["H", 0.3461, 0.8305, 0.2467], ["H", 0.9215, 0.5201, 0.8891], ["H", 0.0792, 0.8443, 0.8792], ["H", 0.7801, 0.1596, 0.8255], ["H", 0.3182, 0.5698, 0.9165]]}, "structure_after_r2scan": {"lattice_angstrom": [[12.271, 0.0, 0.0], [-6.135, 10.627, 0.0], [0.0, 0.0, 23.951]], "sites_fractional": [["Mo", 0.0687, 0.5369, 0.0726], ["Te", 0.7172, 0.2033, 0.9947], ["Te", 0.7187, 0.2035, 0.1519], ["Mo", 0.2031, 0.8556, 0.0758], ["Te", 0.8846, 0.5357, 0.0052], ["Te", 0.8881, 0.5355, 0.1416], ["Mo", 0.0668, 0.0375, 0.0745], ["Te", 0.7192, 0.7021, 0.9953], ["Te", 0.7194, 0.7043, 0.1498], ["Mo", 0.2024, 0.3533, 0.074], ["Te", 0.8855, 0.0375, 0.0046], ["Te", 0.884, 0.0383, 0.1417], ["Mo", 0.3861, 0.7192, 0.0738], ["Te", 0.0537, 0.3709, 0.9946], ["Te", 0.0514, 0.3703, 0.1517], ["Mo", 0.3845, 0.219, 0.0742], ["Te", 0.0535, 0.8715, 0.9971], ["Te", 0.0506, 0.8705, 0.153], ["Mo", 0.5685, 0.5346, 0.0741], ["Te", 0.2181, 0.2025, 0.9955], ["Te", 0.2179, 0.2037, 0.1531], ["Mo", 0.7029, 0.855, 0.0729], ["Te", 0.3874, 0.5351, 0.0078], ["Te", 0.3855, 0.5359, 0.1432], ["Mo", 0.5683, 0.0363, 0.0733], ["Te", 0.2191, 0.7087, 0.9966], ["Te", 0.2181, 0.7007, 0.1519], ["Mo", 0.7022, 0.3538, 0.0738], ["Te", 0.3845, 0.0367, 0.0056], ["Te", 0.387, 0.0373, 0.1423], ["Mo", 0.8864, 0.7178, 0.0738], ["Te", 0.5508, 0.3682, 0.9952], ["Te", 0.551, 0.3679, 0.1525], ["Mo", 0.8849, 0.2205, 0.0727], ["Te", 0.5512, 0.8691, 0.9946], ["Te", 0.5529, 0.8702, 0.1521], ["O", 0.3945, 0.7204, 0.6559], ["O", 0.7595, 0.8036, 0.3957], ["O", 0.3851, 0.7359, 0.3648], ["O", 0.158, 0.3688, 0.6112], ["Mg", 0.7107, 0.1707, 0.7196], ["O", 0.4154, 0.913, 0.8588], ["O", 0.2761, 0.3463, 0.8096], ["Hf", 0.1789, 0.8964, 0.4304], ["O", 0.2915, 0.9196, 0.3596], ["Mg", 0.5662, 0.3363, 0.8189], ["Hf", 0.536, 0.9058, 0.6868], ["O", 0.8603, 0.9822, 0.4951], ["O", 0.7315, 0.047, 0.6718], ["O", 0.5649, 0.9004, 0.5941], ["Hf", 0.4909, 0.4221, 0.3816], ["O", 0.3226, 0.5282, 0.7428], ["Hf", 0.7039, 0.4629, 0.5032], ["O", 0.3869, 0.5124, 0.3584], ["O", 0.1946, 0.9922, 0.6215], ["O", 0.0822, 0.732, 0.2898], ["O", 0.6415, 0.5305, 0.4363], ["O", 0.5032, 0.6964, 0.4436], ["Hf", 0.8006, 0.9495, 0.3148], ["O", 0.3555, 0.7301, 0.5352], ["Hf", 0.1523, 0.3571, 0.7465], ["O", 0.5493, 0.6053, 0.6382], ["O", 0.3096, 0.2458, 0.3655], ["Hf", 0.3434, 0.7102, 0.4526], ["O", 0.1077, 0.4804, 0.704], ["O", 0.3775, 0.5219, 0.5432], ["O", 0.8742, 0.7417, 0.3121], ["O", 0.4369, 0.9096, 0.4442], ["Hf", 0.2619, 0.6495, 0.7152], ["Hf", 0.4832, 0.941, 0.3532], ["O", 0.9952, 0.7536, 0.5982], ["O", 0.8346, 0.5039, 0.3649], ["O", 0.7877, 0.0877, 0.279], ["O", 0.1269, 0.2556, 0.4089], ["O", 0.1393, 0.0737, 0.8031], ["O", 0.6143, 0.1613, 0.6411], ["Hf", 0.448, 0.153, 0.6352], ["O", 0.4232, 0.1663, 0.8198], ["Mg", 0.0068, 0.9108, 0.625], ["Hf", 0.2028, 0.4283, 0.3658], ["Mg", 0.085, 0.7007, 0.8101], ["Mg", 0.7128, 0.6612, 0.2722], ["O", 0.1681, 0.7168, 0.4168], ["Mg", 0.6787, 0.9152, 0.5137], ["O", 0.922, 0.0563, 0.38], ["Mg", 0.9745, 0.5049, 0.4055], ["Mg", 0.1231, 0.4954, 0.8579], ["O", 0.6288, 0.9138, 0.3595], ["O", 0.1583, 0.7211, 0.6768], ["Mg", 0.2436, 0.027, 0.5448], ["O", 0.8219, 0.855, 0.6412], ["Mg", 0.7403, 0.3475, 0.6332], ["O", 0.2806, 0.5998, 0.8952], ["O", 0.0349, 0.3666, 0.8036], ["O", 0.1814, 0.8527, 0.5113], ["Hf", 0.3799, 0.1259, 0.3445], ["O", 0.0933, 0.9861, 0.3849], ["O", 0.9147, 0.523, 0.4844], ["O", 0.219, 0.5129, 0.4489], ["O", 0.1117, 0.0356, 0.4914], ["O", 0.2121, 0.2429, 0.7073], ["O", 0.6178, 0.6033, 0.7529], ["O", 0.226, 0.0696, 0.2934], ["O", 0.8358, 0.3434, 0.7027], ["Hf", 0.4536, 0.5125, 0.8019], ["O", 0.8759, 0.3177, 0.4264], ["O", 0.8388, 0.7615, 0.7903], ["Hf", 0.2101, 0.7195, 0.3321], ["Mg", 0.0166, 0.1163, 0.5325], ["O", 0.9064, 0.9679, 0.7397], ["O", 0.6194, 0.2931, 0.4582], ["O", 0.5622, 0.4806, 0.8526], ["Mg", 0.4042, 0.3699, 0.5452], ["O", 0.9241, 0.5013, 0.6272], ["Mg", 0.9003, 0.5988, 0.2945], ["O", 0.9922, 0.2382, 0.696], ["Hf", 0.0015, 0.3805, 0.6373], ["Mg", 0.3954, 0.8908, 0.5709], ["Mg", 0.7285, 0.6915, 0.5908], ["Mg", 0.047, 0.8806, 0.2955], ["Mg", 0.6958, 0.3167, 0.3822], ["O", 0.5391, 0.3085, 0.3435], ["O", 0.7412, 0.5211, 0.2496], ["O", 0.1187, 0.5281, 0.3443], ["O", 0.7673, 0.2221, 0.8004], ["O", 0.5476, 0.0413, 0.7437], ["Hf", 0.4041, 0.0045, 0.7928], ["Hf", 0.2983, 0.2067, 0.7694], ["O", 0.4712, 0.3719, 0.7496], ["Mg", 0.7816, 0.6434, 0.3821], ["Mg", 0.6895, 0.0945, 0.5925], ["O", 0.8128, 0.6539, 0.5274], ["Hf", 0.4712, 0.6867, 0.5878], ["O", 0.2099, 0.2652, 0.5239], ["O", 0.7694, 0.6173, 0.6717], ["O", 0.2131, 0.8906, 0.7733], ["Hf", 0.02, 0.9032, 0.7809], ["O", 0.4821, 0.0733, 0.2895], ["O", 0.3869, 0.9435, 0.6482], ["O", 0.8614, 0.242, 0.5926], ["O", 0.9994, 0.2587, 0.502], ["O", 0.3315, 0.0887, 0.437], ["Hf", 0.7517, 0.7786, 0.7193], ["O", 0.0215, 0.0811, 0.6119], ["Hf", 0.9902, 0.698, 0.5194], ["Hf", 0.5804, 0.4894, 0.6839], ["O", 0.4276, 0.0652, 0.5475], ["O", 0.6104, 0.5833, 0.339], ["O", 0.3972, 0.814, 0.7541], ["Hf", 0.224, 0.9087, 0.6851], ["Hf", 0.8976, 0.0589, 0.6736], ["Mg", 0.1976, 0.2267, 0.6259], ["Hf", 0.5552, 0.7145, 0.361], ["O", 0.4062, 0.3632, 0.4596], ["Hf", 0.5324, 0.1043, 0.4735], ["O", 0.0515, 0.465, 0.5526], ["Mg", 0.5536, 0.5943, 0.491], ["O", 0.9646, 0.5987, 0.7512], ["O", 0.629, 0.7443, 0.5419], ["O", 0.0337, 0.8073, 0.8523], ["Hf", 0.3837, 0.7459, 0.8347], ["O", 0.496, 0.6789, 0.8348], ["O", 0.2064, 0.643, 0.8024], ["Hf", 0.8883, 0.4141, 0.7797], ["O", 0.354, 0.2297, 0.5957], ["O", 0.979, 0.7842, 0.4458], ["Hf", 0.8852, 0.3413, 0.5149], ["O", 0.5839, 0.4825, 0.5485], ["Mg", 0.7305, 0.5893, 0.8149], ["Hf", 0.1799, 0.4157, 0.528], ["Hf", 0.9576, 0.6468, 0.6708], ["O", 0.0291, 0.8473, 0.7018], ["O", 0.1408, 0.3033, 0.3029], ["Hf", 0.9223, 0.9201, 0.4338], ["O", 0.6609, 0.7863, 0.2845], ["Hf", 0.1148, 0.1381, 0.3276], ["O", 0.7433, 0.4352, 0.8036], ["O", 0.368, 0.8218, 0.2785], ["O", 0.7388, 0.3496, 0.5516], ["O", 0.9883, 0.5358, 0.8592], ["O", 0.5524, 0.1148, 0.3863], ["Mg", 0.9393, 0.1979, 0.4261], ["O", 0.6248, 0.8269, 0.7222], ["O", 0.5783, 0.3407, 0.6535], ["O", 0.6696, 0.0818, 0.507], ["Hf", 0.2417, 0.2013, 0.4487], ["O", 0.3518, 0.0998, 0.7125], ["O", 0.974, 0.9998, 0.2814], ["H", 0.4556, 0.0527, 0.2511], ["H", 0.8596, 0.158, 0.2623], ["H", 0.6777, 0.4417, 0.265], ["H", 0.3532, 0.8652, 0.2485], ["H", 0.9333, 0.533, 0.8885], ["H", 0.0984, 0.863, 0.8779], ["H", 0.8018, 0.1797, 0.8212], ["H", 0.3323, 0.5741, 0.9154]]}, "definitions": "The barrier for holes is the channel's valence edge less the insulator's, and that for electrons is the insulator's conduction edge less the channel's. By our own rule, the glass's valence edge passes over one filled level for every 20 anions, which in oxides usually puts it 0.2 to 0.7 eV under the highest, and with nitrogen can put it further. Its conduction edge passes over up to as many empty levels that are spread over fewer than ten atoms.", "run_times": ["r²SCAN and HSE06 on the channel in our DFT code, 2 runs (3 to 12 atoms): 17 to 235 s each on 16 vCPUs (AMD EPYC, Intel Xeon).", "melt, quench and vibrations of the glass with PET-MAD, 6 runs (104 atoms): 1,534 to 2,556 s each on 4 vCPUs (AMD EPYC).", "r²SCAN relaxation of the glass in our DFT code, 6 runs (104 atoms): 89 to 651 s each on 16 vCPUs (AMD EPYC, Intel Xeon).", "levels of the glass in our DFT code, once with HSE06 and twice with dielectric-dependent PBE0, 6 runs (104 atoms): 507 to 1,567 s each on 16 vCPUs (AMD EPYC, Intel Xeon).", "melt and quench of the film with PET-MAD, 16 runs (160 atoms): 1,097 to 3,594 s each on 4 vCPUs (AMD EPYC, Intel Xeon).", "relaxation of the sheet on the film with PET-MAD and D3, 16 runs (196 atoms): 483 to 743 s each on 4 vCPUs (AMD EPYC).", "r²SCAN+rVV10 relaxation of the stack in our DFT code, 16 runs (196 atoms): 129 to 332 s each on 16 vCPUs (AMD EPYC, Intel Xeon)."]}